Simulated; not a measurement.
{"formula": "InGaTeO6", "space_group": "P-31c", "property": "phonon spectrum", "method": {"name": "harmonic phonons by finite displacements in r²SCAN", "program": "The DFT code for the forces and phonopy 4.13 for the interpolation, with our own scripts for the force constants and sums", "known_error": "In our tests of r²SCAN on insulators without moments, the highest optical frequency at Γ, without any longitudinal shift, was typically 1.3% from the measured one (91 crystals) and the entropy at 298 K 1.2% (62), with nine in ten within about 6 and 4%, but one soft polar mode was 30% too low."}, "notes": ["The force constants are from frozen waves at 4 distinct wavevectors, on a superlattice that is at least 10 Å across.", "The LO–TO splitting is from Born charges and ε∞ found by perturbation theory with r²SCAN.", "The optical frequencies at Γ are without the shift of the longitudinal modes.", "The sums over the modes are given whether or not the crystal survives to each temperature, and leave out anharmonicity and thermal expansion.", "An instability between the calculated wavevectors could be missed, as could a weak one to a uniform strain.", "The Debye temperature is that of a Debye spectrum with the same mean frequency, and can lie far from the usual one, which rests on the sound waves.", "The dispersion's lines are in the reciprocal axes of the conventional cell, and run from Γ up to the wave that doubles the primitive cell. A point with * is interpolated, which is least sure for the lowest branches, and can make a real mode imaginary. At ζ = 0 the longitudinal modes have their shift for that direction.", "The values leave out spin–orbit coupling.", "The remaining notes are on the crystal's structure and ground state.", "The gap of an oxide of Zn, Cd, In or tetravalent Sn in r²SCAN is often half the real one."], "values": {"has_imaginary_modes": false, "highest_frequency_cm-1": 754, "optical_frequencies_at_gamma_cm-1": [106, 106, 140, 141, 141, 152, 158, 158, 184, 184, 200, 229, 229, 272, 272, 303, 303, 323, 323, 329, 340, 340, 353, 353, 356, 379, 410, 439, 439, 445, 445, 492, 519, 519, 529, 536, 536, 590, 590, 599, 610, 621, 621, 638, 680, 680, 703, 703, 723, 727, 748], "highest_longitudinal_frequency_at_gamma_cm-1": 754, "frequencies_at_zone_boundary_cm-1": {"A": [63, 63, 63, 63, 100, 100, 148, 148, 170, 170, 170, 170, 212, 212, 249, 249, 249, 249, 312, 312, 312, 312, 338, 338, 349, 349, 349, 349, 399, 399, 443, 443, 443, 443, 527, 527, 527, 527, 538, 538, 603, 603, 603, 603, 605, 605, 694, 694, 694, 694, 725, 725, 746, 746], "M": [83, 110, 111, 119, 132, 138, 139, 144, 150, 151, 163, 197, 202, 220, 234, 250, 255, 255, 277, 293, 298, 306, 322, 328, 328, 346, 356, 365, 396, 414, 462, 472, 472, 474, 479, 497, 514, 523, 538, 549, 618, 618, 627, 634, 634, 641, 647, 651, 686, 694, 723, 732, 733, 735], "L": [101, 101, 114, 114, 125, 125, 143, 143, 157, 157, 176, 176, 209, 209, 234, 234, 264, 264, 290, 290, 305, 305, 314, 314, 345, 345, 357, 357, 402, 402, 465, 465, 476, 476, 489, 489, 523, 523, 540, 540, 610, 610, 628, 628, 646, 646, 659, 659, 680, 680, 727, 727, 735, 735]}, "dispersion_cm-1": {"(ζ, 0, 0)": {"ζ = 0": [0, 0, 0, 106, 106, 140, 141, 142, 152, 158, 158, 184, 194, 200, 229, 229, 272, 272, 303, 323, 323, 328, 329, 340, 353, 353, 356, 356, 379, 410, 439, 439, 445, 464, 492, 519, 529, 536, 536, 590, 590, 599, 609, 610, 621, 638, 654, 680, 680, 703, 723, 727, 748, 754], "ζ = 1/4*": [65, 73, 101, 118, 118, 126, 135, 146, 152, 156, 172, 176, 183, 202, 232, 239, 262, 269, 303, 306, 309, 322, 327, 336, 342, 345, 357, 367, 395, 399, 450, 459, 467, 470, 485, 499, 525, 530, 532, 574, 601, 603, 623, 624, 629, 635, 649, 680, 682, 689, 722, 728, 742, 746], "ζ = 1/2": [83, 110, 111, 119, 132, 138, 139, 144, 150, 151, 163, 197, 202, 220, 234, 250, 255, 255, 277, 293, 298, 306, 322, 328, 328, 346, 356, 365, 396, 414, 462, 472, 472, 474, 479, 497, 514, 523, 538, 549, 618, 618, 627, 634, 634, 641, 647, 651, 686, 694, 723, 732, 733, 735]}, "(ζ, ζ, 0)": {"ζ = 0": [0, 0, 0, 106, 106, 140, 141, 142, 152, 158, 158, 184, 194, 200, 229, 229, 272, 272, 303, 323, 323, 328, 329, 340, 353, 353, 356, 356, 379, 410, 439, 439, 445, 464, 492, 519, 529, 536, 536, 590, 590, 599, 609, 610, 621, 638, 654, 680, 680, 703, 723, 727, 748, 754], "ζ = 1/3*": [105, 105, 124, 124, 127, 132, 138, 138, 151, 152, 175, 175, 224, 224, 227, 251, 254, 254, 282, 282, 303, 303, 319, 323, 335, 335, 356, 356, 404, 415, 467, 467, 471, 481, 486, 486, 511, 516, 542, 542, 616, 616, 634, 636, 636, 649, 649, 664, 679, 679, 729, 729, 734, 734], "ζ = 1/2": [83, 110, 111, 119, 132, 138, 139, 144, 150, 151, 163, 197, 202, 220, 234, 250, 255, 255, 277, 293, 298, 306, 322, 328, 328, 346, 356, 365, 396, 414, 462, 472, 472, 474, 479, 497, 514, 523, 538, 549, 618, 618, 627, 634, 634, 641, 647, 651, 686, 694, 723, 732, 733, 735]}, "(0, 0, ζ)": {"ζ = 0": [0, 0, 0, 106, 106, 140, 141, 141, 154, 158, 184, 184, 200, 210, 229, 229, 272, 272, 303, 303, 323, 323, 330, 340, 340, 353, 353, 356, 379, 410, 439, 439, 445, 445, 519, 519, 529, 536, 536, 547, 590, 590, 599, 610, 621, 621, 680, 680, 703, 703, 723, 727, 743, 748], "ζ = 1/4*": [32, 32, 52, 90, 90, 138, 143, 152, 153, 153, 181, 181, 207, 212, 235, 235, 264, 264, 306, 306, 319, 319, 332, 344, 344, 348, 352, 352, 387, 407, 441, 441, 444, 444, 521, 521, 532, 533, 533, 544, 594, 594, 601, 609, 615, 615, 684, 684, 700, 700, 724, 727, 744, 747], "ζ = 1/2": [63, 63, 63, 63, 100, 100, 148, 148, 170, 170, 170, 170, 212, 212, 249, 249, 249, 249, 312, 312, 312, 312, 338, 338, 349, 349, 349, 349, 399, 399, 443, 443, 443, 443, 527, 527, 527, 527, 538, 538, 603, 603, 603, 603, 605, 605, 694, 694, 694, 694, 725, 725, 746, 746]}}, "density_of_states": {"bin_width_cm-1": 40, "percent_of_modes": [0, 1, 6, 10, 6, 4, 6, 8, 9, 3, 2, 7, 5, 6, 1, 9, 5, 3, 7]}, "mean_frequency_cm-1": 396, "mean_frequency_by_element_cm-1": {"In": 161, "Ga": 241, "Te": 265, "O": 483}, "debye_temperature_of_the_mean_frequency_K": 760, "widest_gap_cm-1": 16, "branch_groups": [{"branches": 28, "range_cm-1": [0, 372], "kinetic_energy_percent": {"O": 42, "In": 21, "Ga": 20, "Te": 17}}, {"branches": 2, "range_cm-1": [379, 423], "kinetic_energy_percent": {"O": 98}}, {"branches": 20, "range_cm-1": [439, 703], "kinetic_energy_percent": {"O": 93}}, {"branches": 4, "range_cm-1": [710, 754], "kinetic_energy_percent": {"O": 95}}], "zero_point_energy_meV_per_atom": 73.7, "vibrational_free_energy_meV_per_atom": {"50 K": 74, "100 K": 72, "200 K": 65, "298 K": 51, "600 K": -27, "1000 K": -185}, "vibrational_entropy_J_per_K_mol_atoms": {"50 K": 0.8, "100 K": 3.7, "200 K": 10.7, "298 K": 17.1, "600 K": 31.6, "1000 K": 43.6}, "isochoric_heat_capacity_J_per_K_mol_atoms": {"50 K": 2.2, "100 K": 6.6, "200 K": 13.8, "298 K": 18.1, "600 K": 22.8, "1000 K": 24.1}, "isochoric_specific_heat_at_298_K_J_per_g_K": 0.399, "mean_on_site_force_constant_N_per_m": {"In": 211, "Ga": 298, "Te": 767, "O": 249}, "rms_displacement_along_one_axis_at_298_K_Å": {"In": 0.062, "Ga": 0.064, "Te": 0.053, "O": 0.072}, "rms_displacement_along_one_axis_at_0_K_Å": {"In": 0.032, "Ga": 0.036, "Te": 0.027, "O": 0.052}, "rms_displacement_by_axis_at_298_K_Å": {"In": {"c": 0.06, "perpendicular to c": 0.063}, "Ga": {"c": 0.076, "perpendicular to c": 0.057}, "Te": {"c": 0.058, "perpendicular to c": 0.05}, "O": {"c": 0.076, "perpendicular to c": 0.07}}}, "structure": {"cell": {"a": 5.081, "c": 9.195}, "sites": [["In", "2b", 0, 0, 0], ["Ga", "2c", "1/3", "2/3", 0.25], ["Te", "2d", "2/3", "1/3", 0.25], ["O", "12i", 0.0073, 0.36, 0.6351]], "relaxed_in": "r²SCAN", "starting_structure": "a calculated one from the Alexandria database"}, "ground_state": {"method": "r²SCAN", "program": "dft", "energy_above_hull_meV_per_atom": 14, "magnetic_order": "none"}, "notes_on_the_results": {"notes": ["The zone's boundary is listed only where a wave doubles the cell. The softest mode there has 32% of its kinetic energy on Te, 25% on In, 23% on O and 19% on Ga, and moves the atoms mostly perpendicular to c."]}, "run_times": {"this_property": ["r²SCAN single point (18 atoms, 144 k-points): 16 s on 4 vCPUs (AMD EPYC).", "r²SCAN single point, 47 runs: from 8 s (18 atoms, 144 k-points) to 47 s (36 atoms, 72 k-points) on 16 vCPUs, summing to 18 min.", "r²SCAN DFPT permittivity and Born charges with their ground state (18 atoms, 75 k-points, further k-points of its own for the field's response): 33 s on 16 vCPUs (AMD EPYC).", "phonopy, phonon spectrum and thermal properties from given force constants (18 atoms): 5 s on 4 vCPUs (AMD EPYC).", "phonopy, phonon density of states from given force constants (18 atoms): 3 s on 4 vCPUs (AMD EPYC).", "phonopy, phonon dispersion from given force constants (18 atoms): 2 s on 4 vCPUs (AMD EPYC).", "Together these used 5.0 vCPU-hours."]}}